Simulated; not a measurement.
{"formula": "AgAu4Bi", "space_group": "P6/mmm", "property": "optical response and colour of a metal", "method": {"name": "r²SCAN", "program": "dft", "known_error": "In our tests on 21 metals, its reflectance near 633 nm missed the measured one by 4 percentage points in the median, but by 19 to 28 in copper, TiN and AuAl₂, and in an earlier test by 38 in VN."}, "notes": ["The spectrum is that of independent particles, without local fields or spin–orbit coupling. The free electrons' damping isn't calculated, but taken as 0.1 eV. The transitions between bands are smeared by 0.1 eV, and their lifetimes, which would smooth peaks and dips, are left out.", "A reflectance is a flat surface's at normal incidence, and the colour is that of its mirror reflection in daylight. They and ε are means over polarisations. The film is free-standing and has that mean ε, and the sunlight is AM1.5G. The sphere is far smaller than the wavelength, and a value for a range is a mean over photon energy.", "r²SCAN puts the filled d bands of Au too high, so any transitions from them begin too low, in a true metal by some tenths of an eV.", "The lowest plasmon is taken as the first energy at which ε₁ rises through zero with an ε₂ under 2, or under 5 if that zero is sharp. The strongest peak of energy loss can lie far higher. Over 8 eV ε₁ often grazes zero, so the plasmon can be many eV wide, and another zero could have counted. Its energy hasn't been tested against measurement."], "values": {"unscreened_plasma_energy_of_free_electrons_eV": 7.02, "least_unscreened_plasma_energy_over_polarisations_eV": 6.33, "polarisation_of_plasmon_and_onset": "across c", "lowest_plasmon_eV": 10.81, "interband_onset_eV": null, "reflectance_percent": {"450 nm": 53, "550 nm": 53, "633 nm": 63, "650 nm": 66}, "permittivity_at_633_nm": {"ε1": -8.2, "ε2": 12}, "interband_ε2": {"0.5 eV": 80, "0.75 eV": 35, "1 eV": 25, "1.25 eV": 20, "1.5 eV": 16, "2 eV": 11, "3 eV": 11, "5 eV": 5.0}, "plasmonic_quality_−ε1/ε2_at_633_nm": 0.71, "colour_CIELAB": {"L*": 79, "a*": 4, "b*": 2, "C*": 5}, "sunlight_absorbed_by_an_opaque_piece_percent": 29, "daylight_through_a_10_nm_film_percent": 32, "width_of_hyperbolic_range_eV": 0.0, "absorption_of_a_small_sphere_in_water_um2_per_um3": {"400 to 700 nm": 21, "700 to 1350 nm": 3.6}, "mean_interband_ε2_from_800_to_2500_nm": 31}, "structure": {"cell": {"a": 4.801, "c": 5.947}, "sites": [["Ag", "1a", 0, 0, 0], ["Au", "4h", "1/3", "2/3", 0.2374], ["Bi", "1b", 0, 0, 0.5]], "relaxed_in": "r²SCAN", "starting_structure": "a calculated one from the Alexandria database"}, "ground_state": {"method": "r²SCAN", "program": "dft", "energy_above_hull_meV_per_atom": 109, "magnetic_order": "none"}, "notes_on_the_results": {"notes": ["The free electrons' plasma energy is 7.02 eV (7.3 across c and 6.3 along c). The plasmon is given for light polarised across c, where the crystal conducts best. With the transitions between bands, the lowest plasmon lies at 10.81 eV, where that polarisation's ε₁ rises through zero and ε₂, with the free electrons' part, is 1.6.", "For light polarised across c, the ε₂ of the transitions between bands is already over 1 at 0.3 eV, the lowest energy that is looked at, so no onset is given. A clear window, in which it stays under 1 just above the plasmon, is looked for only where the plasmon lies under 5 eV.", "The absorption of a small sphere of it in water has no strong, clear peak between 0.5 and 5 eV, but rises to 103 μm² per μm³ by 5 eV. The sphere's plasmon needs ε₁ near −3.5 and a small ε₂."]}, "run_times": {"this_property": ["r²SCAN single point with independent-particle optics (6 atoms, 648 k-points, 91 bands, k·p interpolation between the k-points): 35 s on 4 vCPUs (AMD EPYC)."]}}